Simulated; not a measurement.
{"formula": "Na3Mg2H7", "space_group": "I4/mmm", "property": "orbital make-up of the electronic states", "method": {"name": "r²SCAN, with Löwdin's projections of the states", "program": "our DFT code", "known_error": "In our tests on 61 crystals, our DFT code and VASP agreed within 0.05 eV on a centre and 1 point on a share nine times in ten, but another choice of orbitals often changes a share by 10 to 60% of itself, and typically moves a centre by 0.1 eV, or by 0.3 for an early metal's d and 0.7 for a metal's p."}, "notes": ["Our DFT code projects the states on free atoms' orbitals, made orthogonal by Löwdin's method, and our own script averages over energy, so counts and shares are approximate.", "A shell's centre is the mean energy of the middle 80% of its filled states, over all its element's atoms, and its marks are the means around their 10% and 90% points. Its count includes its share of the bonds, so a formally empty shell has one too.", "Energies are from the valence-band top, and states are counted down to −12 eV. A shell may have gaps between its marks, so its centre is a mean and needn't be a level. Weight in a distant band can pull a mark far out, and the centre too.", "The shares of the highest filled and the lowest empty state are means over any states that are degenerate with them. Those within 0.3 eV can differ, since a flatter band nearby can outweigh that state.", "The remaining notes are on the crystal's structure and ground state.", "The gap in r²SCAN is typically 20 to 30% too narrow, by our tests."], "caution": "Some of these results are doubtful; see the notes after them.", "structure": {"cell": {"a": 3.801, "c": 19.632}, "sites": [["Na", "2a", 0, 0, 0], ["Na", "4e", 0, 0, 0.1874], ["Mg", "4e", 0, 0, 0.4013], ["H", "2b", 0, 0, 0.5], ["H", "4e", 0, 0, 0.3016], ["H", "8g", 0, 0.5, 0.0972]], "relaxed_in": "r²SCAN", "starting_structure": "a calculated one, made by putting other elements into a structure from the Materials Project or the Crystallography Open Database and relaxing it with the learned potential PET-OMat"}, "values": {"filled_shells": {"H 1s": {"electrons_per_atom": 1.7, "centre_eV": -1.95, "lower_mark_eV": -4.3, "upper_mark_eV": -0.4}}, "shares_within_0.3_eV_of_the_valence_band_top_percent": {"H 1s": 97, "the rest": 3}, "shares_within_0.3_eV_of_the_conduction_band_bottom_percent": {"H 1s": 3, "the rest": 97}, "shares_of_the_highest_filled_state_percent": {"H 1s": 98, "the rest": 2}, "shares_of_the_lowest_empty_state_percent": {"the rest": 100}}, "ground_state": {"method": "r²SCAN", "program": "our DFT code", "energy_above_hull_meV_per_atom": 16, "magnetic_order": "none"}, "notes_on_the_results": {"notes": ["The rest of the states lies in shells that aren't named, such as most elements' outer s, or in no orbital, as between the atoms. At the conduction-band bottom it is so large that the named shells are a poor description. Most metals' empty p shells aren't projected on, so their neighbours' counts and shares take in part of that weight."]}, "run_times": {"this_property": ["Our DFT code, r²SCAN single point with density of states (12 atoms, 7×7×7 k-mesh, 15×15×15 k-mesh for the density of states): 13 s on 16 vCPUs (Intel Xeon)."]}}